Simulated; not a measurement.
{"subject": "Diffusion of N as an interstitial along the coincidence interface of tetragonal MoSi2(110) with TiN(001)", "series": ["Interstitials diffusing along the coincidence interface of tetragonal MoSi2(110) with TiN(001), in which the moving element changes", "Diffusion of N as an interstitial along interfaces of MoSi2 (C11b), in which the liner or cap changes"], "method": "Plane-wave PAW r²SCAN, at a cutoff of 510 eV, with no spin–orbit coupling, zero-point energy, tunnelling or entropy. The periodic cell has 204 sites and one defect, 9.0 Å from its images. Its size is fixed, as are the atoms at its second interface, 13.7 Å away through the MoSi2 and 9.2 Å on the other side. The perfect crystal's cell has 81 sites, and meshes that are about as dense. The perfect crystal's lowest form was also relaxed in r²SCAN in a cell of 432 sites. That changes its lowest energy by -0.02 eV in r²SCAN, -0.02 eV in PBEsol and -0.03 eV in RPBE, and the segregation energies count from there. The perfect crystal's barriers are still the smaller cell's. A learned potential proposed the defect's forms and the hops between them, some of several atoms at once, from 4.5 Å into the MoSi2, where heights are negative, to 1.0 Å beyond the interface. The guest wasn't tried on the sites of the TiN or inside that, where it may lie lower. An optimiser of ours then relaxed on r²SCAN's forces the forms that might be lowest, and the forms and saddles of the lowest routes, aiming at 0.03 eV/Å, on 4 k-points and with a Gaussian smearing of 0.25 eV. Those runs had no spin. For some lesser hop it found only a path that stays under the route's top, and no saddle. Hops in which atoms pass from site to site in a ring round the cell, or that take an antisite about half its width from the rest of the defect, were left out. Each relaxed hop was traced from end to end, in steps that move no atom by more than about 1 Å, so a short one may have no points but its ends and its top. No frequencies were calculated. Each energy is a single point on 22 k-points, with a search for lower electronic states, extrapolated from a smearing of 0.15 eV. There the program solves a few k-points and interpolates to the rest, and the search's trials take a coarser mesh. The other methods are such single points on r²SCAN's deciding structures, on 22 k-points, scaled to their own volume of MoSi2: PBEsol (480 eV, lengths × 0.9978) and RPBE (480 eV, lengths × 1.0101). Lengths, charges and moments are r²SCAN's. A route is a chain of hops that carries N on without end, at least partly along the named direction, and its migration barrier is its highest point over that defect's lowest form. Each migration barrier counts from the lowest state in its own cell, so where the interface binds the mover it can have a higher one than the crystal and still carry more.", "known_errors": "In random cases without a gap, a second search, twice as hard and on another potential, changed the easiest direction's value by 0.03 eV on average (2% of the mean value), and by over 0.1 eV in 4 of 32, and the other direction's by 0.02 eV on average (1% of the mean value), and by over 0.1 eV in 3 of 32. In tests, mostly of metals' grain boundaries, a new search in a cell of about twice the area changed the easiest direction's value by 0.15 eV on average (8% of the mean value), and by over 0.1 eV in 7 of 12, and the other direction's by 0.13 eV on average (6% of the mean value), and by over 0.1 eV in 3 of 11. One ordered boundary or interface at 0 K isn't a real one, which is more disordered and has many routes. In MoSi2 and WSi2 a defect's energy can converge slowly with the cell's size. So a weak binding's sign may differ at a lower coverage. ", "lab_check": "This sort missed its lab check, of activation energies along wires' interfaces. Differences between liners or caps were off by 0.39 eV, or 128% of their measured size. Real liners and caps are often amorphous, and ours are crystals.", "clean_interface": {"method": "r²SCAN", "surface_cells_of_wire_and_partner": [6, 12], "angle_between_their_shortest_lattice_vectors_deg": 1.7, "wire_strain_percent": 0, "partner_principal_strains_percent": [2.7, -3.8], "wire_thickness_A": 13.7, "partner_thickness_A": 9.2, "wire_atoms_in_a_full_layer": 18, "wire_atoms_added_at_the_interface": 0, "wires_outer_layers": [{"atoms": 18, "spacing_from_the_partners_first_layer_A": 2.57}], "pairs_across_the_interface": {"Mo-N": {"shortest_A": 2.45, "within_2.7_A": {"pairs_per_nm2": 3.8, "mean_A": 2.54}}, "Mo-Ti": {"shortest_A": 2.78, "within_3.77_A": {"pairs_per_nm2": 16.9, "mean_A": 3.21}}, "Si-N": {"shortest_A": 2.71}, "Si-Ti": {"shortest_A": 2.65, "within_3.25_A": {"pairs_per_nm2": 18.8, "mean_A": 2.9}}}, "work_of_separation_J_m2": 1.18, "work_of_parting_one_layer_within_the_wire_J_m2": 3.23, "found_by": "learned potentials' searches over translations and the number of the wire's formula units, with the lowest forms relaxed in r²SCAN. The orientation and termination were chosen, and the interface was kept sharp."}, "in_the_perfect_crystal": [{"defect": "N as an interstitial", "searched": {"PET-MAD": {"starts": 30, "forms": 3, "paths": 164}, "r²SCAN": {"forms": 2, "paths": 9, "further_tops_looked_at": 11}}, "forms": [{"form": "A", "N": {"neighbours_A": {"Si": [1.75, 1.76], "Mo": [2.05, 2.05]}, "next_atom_beyond_those_A": 2.48, "Voronoi_volume_A3": 8.5, "Bader_charge_e": -2.16}, "over_the_lowest_form_eV": {"r²SCAN": 0.0}}, {"form": "B", "N": {"neighbours_A": {"Si": [1.72, 1.72], "Mo": [1.97]}, "next_atom_beyond_those_A": 2.34, "Voronoi_volume_A3": 9.6, "Bader_charge_e": -2.12}, "over_the_lowest_form_eV": {"r²SCAN": 0.49}}], "main_hops": [{"hop": 1, "between_forms": ["B", "B"], "atoms_that_move_A": [["N", 0.82]], "N_at_the_top": {"neighbours_A": {"Si": [1.72, 1.72], "Mo": [2.03, 2.03]}, "next_atom_beyond_those_A": 2.87, "Voronoi_volume_A3": 9.4, "Bader_charge_e": -2.11}, "top_over_its_two_ends_eV": {"r²SCAN": [0.21, 0.21]}, "top_over_the_lowest_form_eV": {"r²SCAN": 0.7}}, {"hop": 2, "between_forms": ["A", "B"], "atoms_that_move_A": [["N", 1.56]], "N_at_the_top": {"neighbours_A": {"Si": [1.73, 1.89], "Mo": [1.97, 1.97]}, "next_atom_beyond_those_A": 2.48, "Voronoi_volume_A3": 9.0, "Bader_charge_e": -2.01}, "top_over_its_two_ends_eV": {"r²SCAN": [0.96, 0.47]}, "top_over_the_lowest_form_eV": {"r²SCAN": 0.96}}], "lowest_route_in_any_direction": {"hops_in_a_repeat": 3, "repeat_A": 3.2, "highest_hop": 2, "migration_barrier_eV": {"r²SCAN": 0.96, "PBEsol": 0.94, "RPBE": 0.87}}}], "at_the_interface": [{"defect": "N as an interstitial", "searched": {"PET-MAD": {"starts": 199, "forms": 82, "paths": 988}, "r²SCAN": {"forms": 21, "paths": 24, "further_tops_looked_at": 34}}, "forms": [{"form": "A", "N": {"height_A": -0.61, "neighbours_A": {"Si": [1.73, 1.75]}, "next_atom_beyond_those_A": 2.05, "Voronoi_volume_A3": 10.0, "Bader_charge_e": -2.14}, "over_the_lowest_form_eV": {"r²SCAN": 0.0}}, {"form": "B", "N": {"height_A": -0.62, "neighbours_A": {"Si": [1.75, 1.75]}, "next_atom_beyond_those_A": 2.06, "Voronoi_volume_A3": 9.8, "Bader_charge_e": -2.13}, "over_the_lowest_form_eV": {"r²SCAN": 0.09}}, {"form": "C", "N": {"height_A": -0.61, "neighbours_A": {"Si": [1.75, 1.77]}, "next_atom_beyond_those_A": 2.06, "Voronoi_volume_A3": 9.8, "Bader_charge_e": -2.11}, "over_the_lowest_form_eV": {"r²SCAN": 0.12}}, {"form": "D", "N": {"height_A": -0.63, "neighbours_A": {"Si": [1.75, 1.76], "Ti": [2.13], "Mo": [2.15]}, "next_atom_beyond_those_A": 2.66, "Voronoi_volume_A3": 10.4, "Bader_charge_e": -2.09}, "atoms_between_sites": ["N", "Si"], "host_atoms_well_off_their_sites": 1, "over_the_lowest_form_eV": {"r²SCAN": 0.49}}, {"form": "E", "N": {"height_A": -0.65, "neighbours_A": {"Si": [1.75, 1.76]}, "next_atom_beyond_those_A": 2.14, "Voronoi_volume_A3": 10.5, "Bader_charge_e": -2.1}, "atoms_between_sites": ["N", "Si"], "host_atoms_well_off_their_sites": 1, "over_the_lowest_form_eV": {"r²SCAN": 0.59}}, {"form": "F", "N": {"height_A": -0.38, "neighbours_A": {"Si": [1.79, 1.8], "Ti": [2.01], "Mo": [2.06]}, "next_atom_beyond_those_A": 2.45, "Voronoi_volume_A3": 9.4, "Bader_charge_e": -2.06}, "atoms_between_sites": ["N", "Si"], "host_atoms_well_off_their_sites": 1, "over_the_lowest_form_eV": {"r²SCAN": 0.65}}, {"form": "G", "N": {"height_A": -0.46, "neighbours_A": {"Si": [1.76, 1.78]}, "next_atom_beyond_those_A": 2.11, "Voronoi_volume_A3": 9.2, "Bader_charge_e": -2.11}, "over_the_lowest_form_eV": {"r²SCAN": 0.66}}, {"form": "H", "N": {"height_A": -0.6, "neighbours_A": {"Si": [1.77, 1.77]}, "next_atom_beyond_those_A": 2.13, "Voronoi_volume_A3": 9.5, "Bader_charge_e": -2.13}, "over_the_lowest_form_eV": {"r²SCAN": 0.7}}, {"form": "I", "N": {"height_A": -0.68, "neighbours_A": {"Si": [1.73, 1.78]}, "next_atom_beyond_those_A": 2.03, "Voronoi_volume_A3": 9.2, "Bader_charge_e": -2.13}, "over_the_lowest_form_eV": {"r²SCAN": 1.01}}, {"form": "J", "N": {"height_A": -0.46, "neighbours_A": {"Si": [1.78, 1.8]}, "next_atom_beyond_those_A": 2.07, "Voronoi_volume_A3": 9.4, "Bader_charge_e": -2.1}, "atoms_between_sites": ["N", "Si"], "host_atoms_well_off_their_sites": 1, "over_the_lowest_form_eV": {"r²SCAN": 1.03}}, {"form": "K", "N": {"height_A": -0.5, "neighbours_A": {"Si": [1.78, 1.81], "Ti": [1.95], "Mo": [2.08]}, "next_atom_beyond_those_A": 2.59, "Voronoi_volume_A3": 9.9, "Bader_charge_e": -2.03}, "over_the_lowest_form_eV": {"r²SCAN": 1.06}}, {"form": "L", "N": {"height_A": -0.4, "neighbours_A": {"Si": [1.79, 1.82]}, "next_atom_beyond_those_A": 2.1, "Voronoi_volume_A3": 9.0, "Bader_charge_e": -2.08}, "over_the_lowest_form_eV": {"r²SCAN": 1.15}}], "main_hops": [{"hop": 1, "between_forms": ["C", "J"], "atoms_that_move_A": [["Si", 1.09]], "Si_at_the_top": {"height_A": -0.86, "neighbours_A": {"N": [1.77]}, "next_atom_beyond_those_A": 2.26, "Voronoi_volume_A3": 12.6, "Bader_charge_e": 0.84}, "top_over_its_two_ends_eV": {"r²SCAN": [1.02, 0.12]}, "top_over_the_lowest_form_eV": {"r²SCAN": 1.14}}, {"hop": 2, "between_forms": ["D", "F"], "atoms_that_move_A": [["N", 1.54]], "N_at_the_top": {"height_A": -0.46, "neighbours_A": {"Si": [1.71], "Mo": [1.87], "Ti": [1.96]}, "next_atom_beyond_those_A": 2.42, "Voronoi_volume_A3": 10.3, "Bader_charge_e": -1.71}, "top_over_its_two_ends_eV": {"r²SCAN": [0.8, 0.64]}, "top_over_the_lowest_form_eV": {"r²SCAN": 1.29}}, {"hop": 3, "between_forms": ["G", "E"], "atoms_that_move_A": [["N", 2.1], ["Si", 1.29]], "N_at_the_top": {"height_A": -0.53, "neighbours_A": {"Si": [1.71], "Mo": [1.94], "Ti": [2.04]}, "next_atom_beyond_those_A": 2.32, "Voronoi_volume_A3": 10.5, "Bader_charge_e": -1.75}, "top_over_its_two_ends_eV": {"r²SCAN": [1.25, 1.32]}, "top_over_the_lowest_form_eV": {"r²SCAN": 1.91}}, {"hop": 4, "between_forms": ["G", "A"], "atoms_that_move_A": [["N", 3.41]], "N_at_the_top": {"height_A": -0.4, "neighbours_A": {"Si": [1.74, 2.26], "Mo": [1.9], "Ti": [1.98], "N": [2.33]}, "next_atom_beyond_those_A": 2.75, "Voronoi_volume_A3": 9.7, "Bader_charge_e": -1.76}, "top_over_its_two_ends_eV": {"r²SCAN": [1.3, 1.96]}, "top_over_the_lowest_form_eV": {"r²SCAN": 1.96}}, {"hop": 5, "between_forms": ["K", "I"], "atoms_that_move_A": [["N", 2.27]], "N_at_the_top": {"height_A": -0.48, "neighbours_A": {"Si": [1.7], "Ti": [1.91], "Mo": [1.98]}, "next_atom_beyond_those_A": 2.42, "Voronoi_volume_A3": 10.0, "Bader_charge_e": -1.73}, "top_over_its_two_ends_eV": {"r²SCAN": [0.94, 0.98]}, "top_over_the_lowest_form_eV": {"r²SCAN": 2.0}}, {"hop": 6, "between_forms": ["J", "D"], "atoms_that_move_A": [["N", 1.72], ["Si", 1.22]], "N_at_the_top": {"height_A": -0.23, "neighbours_A": {"Si": [1.7], "Ti": [1.88], "Mo": [2.03]}, "next_atom_beyond_those_A": 2.31, "Voronoi_volume_A3": 9.3, "Bader_charge_e": -1.83}, "top_over_its_two_ends_eV": {"r²SCAN": [0.97, 1.5]}, "top_over_the_lowest_form_eV": {"r²SCAN": 2.0}}, {"hop": 7, "between_forms": ["H", "L"], "atoms_that_move_A": [["N", 2.18]], "N_at_the_top": {"height_A": -0.35, "neighbours_A": {"Si": [1.72], "Ti": [1.92], "Mo": [2.04]}, "next_atom_beyond_those_A": 2.28, "Voronoi_volume_A3": 9.9, "Bader_charge_e": -1.73}, "top_over_its_two_ends_eV": {"r²SCAN": [1.34, 0.89]}, "top_over_the_lowest_form_eV": {"r²SCAN": 2.05}}], "lowest_route_along_[-111]": {"hops_in_a_repeat": 24, "repeat_A": {"[-111]": 9.04, "the normal to [-111]": 0.0}, "highest_hop": 6, "migration_barrier_eV": {"r²SCAN": 2.0, "PBEsol": 1.91, "RPBE": 1.76}}, "lowest_route_along_the_normal_to_[-111]": {"hops_in_a_repeat": 11, "repeat_A": {"[-111]": 6.74, "the normal to [-111]": 11.75}, "highest_hop": 7, "migration_barrier_eV": {"r²SCAN": 2.05, "PBEsol": 2.04, "RPBE": 1.83}}}], "result": {"in the perfect crystal": {"migration_barrier_eV": {"r²SCAN": 0.96, "PBEsol": 0.94, "RPBE": 0.87}}, "along [-111]": {"migration_barrier_eV": {"r²SCAN": 2.0, "PBEsol": 1.91, "RPBE": 1.76}}, "along the normal to [-111]": {"migration_barrier_eV": {"r²SCAN": 2.05, "PBEsol": 2.04, "RPBE": 1.83}}, "segregation_energy_eV_negative_if_bound": {"r²SCAN": -3.94, "PBEsol": -3.37, "RPBE": -3.37}, "easiest_top_over_the_lowest_state_in_the_perfect_crystal_eV": {"r²SCAN": -1.95, "PBEsol": -1.47, "RPBE": -1.61}, "easiest_direction_less_the_perfect_crystal_eV": {"r²SCAN": 1.04, "RPBE": 0.9}, "with_the_segregation_energy_counted": {"about": "That difference plus the segregation energy is the change in the activation energy of the flux that this defect carries, while it's dilute and in equilibrium with the perfect crystal. A strongly bound one soon fills its sites, and then gains less. Another defect may carry more.", "easiest_direction_less_the_perfect_crystal_eV": {"r²SCAN": -2.91, "PBEsol": -2.4, "RPBE": -2.48}, "agreement": "The methods agree on the sign. In r²SCAN, PBEsol and RPBE that flux has a lower activation energy along the interface. They span 0.51 eV, or 18% of the largest."}, "log10_rates": {"about": "The common logarithm of (kT/h) exp(−E/kT), per second, with that migration barrier as E. The prefactor is assumed, and entropies and correlation are left out, so it may be off by a few powers of ten. It's for a defect that is already there.", "at_100_C": {"easiest direction": {"r²SCAN": -14.1, "PBEsol": -12.9, "RPBE": -10.9, "spread": 3.2}, "perfect crystal": {"r²SCAN": -0.1, "PBEsol": 0.2, "RPBE": 1.1, "spread": 1.2}}, "at_400_C": {"easiest direction": {"r²SCAN": -1.8, "PBEsol": -1.2, "RPBE": -0.0, "spread": 1.8}, "perfect crystal": {"r²SCAN": 6.0, "PBEsol": 6.1, "RPBE": 6.6, "spread": 0.6}}}}, "structures": {"of": "N as an interstitial, at the interface, relaxed in r²SCAN", "cell_A": [[9.0347, 0.0, 0.0], [-2.2909, 11.755, 0.0], [0.0, 0.0, 22.8702]], "interface_at_z_A": 11.44, "symbols": "Mo Si Si Mo Si Si Mo Si Si Mo Si Si Mo Si Si Mo Si Si Ti N Ti N Ti N Ti N Ti N Ti N Ti N Ti N Ti N Ti N Ti N Ti N Mo Si Si Mo Si Si Mo Si Si Mo Si Si Mo Si Si Mo Si Si Mo Si Si Mo Si Si Mo Si Si Mo Si Si Mo Si Si Mo Si Si Mo Si Si Mo Si Si Mo Si Si Mo Si Si Mo Si Si Mo Si Si Mo Si Si Mo Si Si Mo Si Si Mo Si Si Mo Si Si Mo Si Si Mo Si Si Mo Si Si Mo Si Si Mo Si Si Mo Si Si Mo Si Si Ti N Ti N Ti N Ti N Ti N Ti N Ti N Ti N Ti N Ti N Ti N Ti N Ti N Ti N Ti N Ti N Ti N Ti N Ti N Ti N Ti N Ti N Ti N Ti N Ti N Ti N Ti N Ti N Ti N Ti N Ti N Ti N Ti N Ti N Ti N Ti N N", "lowest_form_A": [[-1.86, 11.31, 21.63], [2.81, 0.73, 21.7], [0.38, 2.22, 21.7], [2.78, 11.27, 21.72], [7.23, 0.85, 21.84], [4.99, 2.1, 21.84], [2.75, 3.39, 21.63], [4.94, 4.86, 21.77], [2.68, 6.05, 21.71], [0.45, 7.35, 21.88], [2.72, 8.62, 21.72], [0.43, 9.92, 21.66], [7.16, 3.44, 21.72], [0.46, 4.78, 21.66], [7.21, 6.08, 21.72], [4.96, 7.35, 21.97], [7.25, 8.65, 21.71], [4.99, 9.84, 21.77], [1.74, 4.43, 19.09], [0.23, 2.97, 19.02], [1.59, 1.47, 19.49], [-2.27, 11.72, 19.24], [-0.84, 10.27, 19.09], [6.53, 8.81, 19.05], [-1.04, 7.37, 19.09], [6.38, 5.88, 19.01], [7.87, 4.49, 19.14], [6.28, 2.97, 19.23], [7.77, 1.58, 19.3], [3.65, 11.73, 19.23], [5.1, 10.34, 19.16], [3.55, 8.82, 19.01], [4.96, 7.35, 19.36], [3.4, 5.89, 19.05], [4.83, 4.37, 19.16], [3.17, 2.99, 19.24], [4.45, 1.37, 19.3], [0.66, 11.74, 19.02], [2.06, 10.21, 19.14], [0.54, 8.8, 19.04], [1.94, 7.34, 19.09], [0.35, 5.9, 19.04], [-0.67, 9.32, 1.12], [1.6, 10.59, 1.06], [1.59, 0.14, 1.06], [3.84, 9.32, 1.15], [6.13, 10.61, 1.06], [6.12, 0.12, 1.12], [3.85, 1.44, 1.09], [6.13, 2.78, 1.12], [3.83, 4.05, 1.06], [1.59, 5.34, 1.12], [3.83, 6.68, 1.16], [1.58, 7.98, 1.11], [8.39, 1.47, 1.09], [1.62, 2.76, 1.06], [-0.68, 4.08, 1.07], [6.11, 5.34, 1.15], [-0.66, 6.68, 1.11], [6.12, 7.98, 1.16], [0.47, 7.31, 3.38], [2.74, 8.62, 3.37], [0.46, 9.93, 3.35], [4.99, 7.31, 3.38], [7.26, 8.63, 3.37], [4.97, 9.92, 3.36], [2.71, 11.24, 3.36], [7.28, 0.8, 3.36], [4.99, 2.08, 3.36], [2.74, 3.38, 3.36], [5.0, 4.7, 3.36], [2.71, 5.99, 3.37], [-1.8, 11.24, 3.35], [2.75, 0.79, 3.36], [0.48, 2.09, 3.36], [7.26, 3.38, 3.36], [0.48, 4.7, 3.36], [7.24, 6.0, 3.37], [1.62, 5.32, 5.63], [3.87, 6.64, 5.62], [1.6, 7.94, 5.62], [6.13, 5.33, 5.62], [-0.63, 6.64, 5.62], [6.11, 7.94, 5.62], [3.86, 9.26, 5.61], [6.13, 10.58, 5.61], [6.13, 0.11, 5.61], [3.87, 1.42, 5.62], [6.14, 2.73, 5.61], [3.85, 4.02, 5.61], [-0.65, 9.26, 5.62], [1.61, 10.57, 5.6], [1.62, 0.11, 5.61], [8.4, 1.42, 5.62], [1.63, 2.73, 5.62], [-0.65, 4.03, 5.62], [2.74, 3.34, 7.91], [5.0, 4.68, 7.85], [2.73, 5.96, 7.94], [7.28, 3.34, 7.87], [0.52, 4.67, 7.91], [7.28, 5.95, 7.87], [5.0, 7.28, 7.85], [7.3, 8.59, 7.84], [4.99, 9.88, 7.84], [2.73, 11.22, 7.85], [7.3, 0.78, 7.86], [4.99, 2.04, 7.88], [0.51, 7.26, 7.87], [2.75, 8.59, 7.88], [0.49, 9.89, 7.87], [-1.78, 11.23, 7.88], [2.78, 0.74, 7.91], [0.48, 2.06, 7.91], [3.95, 1.36, 10.22], [6.13, 2.75, 10.03], [3.89, 4.0, 10.09], [8.35, 1.41, 10.17], [1.68, 2.6, 10.17], [-0.7, 4.07, 10.1], [6.12, 5.29, 10.0], [-0.55, 6.63, 10.21], [6.29, 7.68, 9.95], [3.9, 9.27, 9.99], [6.06, 10.7, 10.0], [6.15, 0.04, 10.01], [1.63, 5.24, 10.21], [3.87, 6.68, 10.16], [1.63, 7.94, 10.18], [-0.58, 9.21, 9.99], [1.65, 10.46, 10.12], [1.61, 0.08, 10.18], [6.53, 8.89, 12.84], [4.97, 7.4, 12.86], [6.4, 6.01, 12.78], [4.78, 4.42, 12.81], [6.35, 3.09, 12.67], [4.52, 1.44, 12.61], [3.58, 11.66, 12.63], [2.08, 10.29, 12.79], [3.49, 8.76, 12.8], [1.95, 7.4, 12.84], [3.38, 5.87, 12.77], [1.78, 4.53, 12.68], [3.11, 2.95, 12.57], [1.57, 1.51, 12.85], [0.63, 11.72, 12.56], [-0.96, 10.29, 12.87], [0.48, 8.84, 12.82], [-1.1, 7.4, 12.83], [0.34, 5.93, 12.85], [7.85, 4.47, 12.81], [0.28, 3.04, 12.38], [7.68, 1.55, 12.61], [0.03, 0.08, 12.81], [5.12, 10.37, 12.92], [4.93, 7.36, 14.89], [3.36, 5.88, 14.85], [4.8, 4.4, 14.86], [3.19, 2.96, 14.83], [4.59, 1.5, 14.81], [2.99, 0.04, 14.84], [2.12, 10.33, 14.88], [0.52, 8.85, 14.87], [1.95, 7.38, 14.91], [0.36, 5.9, 14.87], [1.78, 4.42, 14.9], [0.19, 2.97, 14.86], [1.59, 1.52, 14.84], [9.02, 0.05, 14.89], [-0.88, 10.34, 14.92], [6.53, 8.86, 14.91], [-1.07, 7.38, 14.93], [6.38, 5.89, 14.86], [7.78, 4.4, 14.86], [6.19, 2.95, 14.84], [7.6, 1.52, 14.86], [6.0, 0.05, 14.86], [5.1, 10.34, 14.91], [3.53, 8.86, 14.87], [3.42, 5.91, 17.01], [1.78, 4.42, 17.0], [3.18, 2.93, 17.02], [1.6, 1.49, 17.02], [3.01, 0.06, 17.02], [-0.9, 10.31, 17.04], [0.53, 8.84, 16.98], [-1.07, 7.37, 17.03], [0.36, 5.88, 16.96], [7.8, 4.41, 17.03], [0.16, 2.91, 17.02], [7.61, 1.48, 17.07], [9.04, 0.05, 17.01], [5.13, 10.32, 17.07], [6.49, 8.81, 17.02], [4.96, 7.36, 17.04], [6.36, 5.9, 17.0], [4.78, 4.4, 17.05], [6.21, 2.94, 17.02], [4.6, 1.49, 17.05], [6.0, 0.05, 17.06], [2.12, 10.32, 17.03], [3.55, 8.82, 17.0], [1.95, 7.35, 17.02], [6.19, 9.17, 10.83]], "top_of_the_easiest_route_A": [[-1.86, 11.31, 21.63], [2.81, 0.73, 21.7], [0.38, 2.22, 21.7], [2.78, 11.27, 21.72], [7.23, 0.85, 21.84], [4.99, 2.1, 21.84], [2.75, 3.39, 21.63], [4.94, 4.86, 21.77], [2.68, 6.05, 21.71], [0.45, 7.35, 21.88], [2.72, 8.62, 21.72], [0.43, 9.92, 21.66], [7.16, 3.44, 21.72], [0.46, 4.78, 21.66], [7.21, 6.08, 21.72], [4.96, 7.35, 21.97], [7.25, 8.65, 21.71], [4.99, 9.84, 21.77], [1.74, 4.43, 19.09], [0.23, 2.97, 19.02], [1.59, 1.47, 19.49], [-2.27, 11.72, 19.24], [-0.84, 10.27, 19.09], [6.53, 8.81, 19.05], [-1.04, 7.37, 19.09], [6.38, 5.88, 19.01], [7.87, 4.49, 19.14], [6.28, 2.97, 19.23], [7.77, 1.58, 19.3], [3.65, 11.73, 19.23], [5.1, 10.34, 19.16], [3.55, 8.82, 19.01], [4.96, 7.35, 19.36], [3.4, 5.89, 19.05], [4.83, 4.37, 19.16], [3.17, 2.99, 19.24], [4.45, 1.37, 19.3], [0.66, 11.74, 19.02], [2.06, 10.21, 19.14], [0.54, 8.8, 19.04], [1.94, 7.34, 19.09], [0.35, 5.9, 19.04], [-0.68, 9.32, 1.12], [1.59, 10.59, 1.06], [1.58, 0.15, 1.06], [3.83, 9.32, 1.15], [6.12, 10.61, 1.06], [6.11, 0.13, 1.11], [3.84, 1.44, 1.09], [6.12, 2.79, 1.12], [3.82, 4.06, 1.06], [1.58, 5.34, 1.12], [3.82, 6.68, 1.16], [1.57, 7.98, 1.11], [8.39, 1.47, 1.09], [1.61, 2.77, 1.06], [-0.69, 4.08, 1.07], [6.1, 5.34, 1.15], [-0.67, 6.68, 1.11], [6.12, 7.98, 1.16], [0.45, 7.32, 3.37], [2.72, 8.63, 3.36], [0.44, 9.93, 3.35], [4.97, 7.32, 3.38], [7.24, 8.64, 3.36], [4.96, 9.93, 3.35], [2.7, 11.25, 3.36], [7.26, 0.8, 3.36], [4.97, 2.08, 3.36], [2.72, 3.39, 3.35], [4.98, 4.71, 3.36], [2.69, 6.0, 3.37], [-1.82, 11.25, 3.35], [2.74, 0.79, 3.36], [0.46, 2.09, 3.36], [7.24, 3.39, 3.36], [0.47, 4.71, 3.36], [7.22, 6.0, 3.37], [1.59, 5.33, 5.62], [3.85, 6.65, 5.62], [1.57, 7.95, 5.61], [6.11, 5.33, 5.61], [-0.66, 6.65, 5.61], [6.08, 7.94, 5.61], [3.84, 9.27, 5.6], [6.11, 10.58, 5.6], [6.12, 0.11, 5.6], [3.85, 1.43, 5.62], [6.12, 2.74, 5.6], [3.83, 4.02, 5.61], [-0.68, 9.27, 5.61], [1.58, 10.57, 5.6], [1.59, 0.12, 5.62], [8.38, 1.43, 5.62], [1.6, 2.74, 5.61], [-0.67, 4.03, 5.61], [2.71, 3.35, 7.9], [4.98, 4.69, 7.85], [2.71, 5.97, 7.93], [7.26, 3.35, 7.86], [0.48, 4.68, 7.9], [7.23, 5.98, 7.88], [4.97, 7.27, 7.83], [7.22, 8.58, 7.84], [4.98, 9.88, 7.85], [2.71, 11.24, 7.83], [7.28, 0.78, 7.86], [4.96, 2.05, 7.86], [0.46, 7.27, 7.85], [2.73, 8.6, 7.84], [0.44, 9.9, 7.87], [-1.82, 11.24, 7.88], [2.74, 0.76, 7.89], [0.45, 2.07, 7.91], [3.92, 1.38, 10.16], [6.08, 2.78, 10.0], [3.86, 4.02, 10.07], [8.29, 1.46, 10.22], [1.65, 2.64, 10.17], [-0.73, 4.08, 10.1], [6.11, 5.31, 9.99], [-0.65, 6.66, 10.18], [6.13, 7.88, 10.12], [3.86, 9.23, 9.96], [6.12, 10.51, 10.15], [6.19, 0.02, 10.01], [1.59, 5.26, 10.19], [3.9, 6.67, 10.2], [1.68, 7.82, 10.04], [-0.72, 9.26, 9.98], [1.75, 10.6, 10.07], [1.52, 0.16, 10.15], [6.51, 8.91, 12.58], [4.96, 7.39, 12.89], [6.42, 6.02, 12.73], [4.78, 4.41, 12.81], [6.36, 3.1, 12.64], [4.54, 1.46, 12.61], [3.65, 11.74, 12.69], [2.24, 10.4, 12.99], [3.52, 8.78, 12.77], [1.97, 7.42, 12.86], [3.39, 5.87, 12.72], [1.78, 4.53, 12.68], [3.13, 2.93, 12.57], [1.61, 1.46, 12.84], [0.65, 11.64, 12.51], [-0.94, 10.3, 12.99], [0.43, 8.81, 12.79], [-1.11, 7.39, 12.85], [0.34, 5.93, 12.83], [7.86, 4.47, 12.81], [0.28, 3.02, 12.42], [7.69, 1.54, 12.62], [0.04, 0.02, 12.67], [5.14, 10.37, 12.87], [4.96, 7.37, 14.87], [3.37, 5.89, 14.84], [4.81, 4.42, 14.85], [3.19, 2.96, 14.83], [4.6, 1.51, 14.83], [3.01, 0.04, 14.86], [2.16, 10.34, 14.92], [0.54, 8.85, 14.9], [1.97, 7.38, 14.92], [0.36, 5.9, 14.86], [1.79, 4.41, 14.88], [0.2, 2.97, 14.83], [1.6, 1.5, 14.81], [9.03, 0.05, 14.88], [-0.88, 10.34, 14.93], [6.54, 8.85, 14.88], [-1.1, 7.38, 14.92], [6.38, 5.89, 14.84], [7.79, 4.4, 14.86], [6.21, 2.95, 14.84], [7.64, 1.52, 14.84], [6.04, 0.06, 14.87], [5.14, 10.33, 14.89], [3.56, 8.85, 14.87], [3.41, 5.9, 17.01], [1.79, 4.42, 17.0], [3.2, 2.94, 17.02], [1.6, 1.49, 17.02], [3.02, 0.07, 17.03], [-0.9, 10.31, 17.05], [0.52, 8.82, 17.0], [-1.06, 7.36, 17.02], [0.37, 5.88, 16.95], [7.81, 4.41, 17.02], [0.18, 2.92, 17.02], [7.62, 1.49, 17.06], [9.03, 0.04, 17.05], [5.14, 10.32, 17.07], [6.51, 8.82, 17.04], [4.96, 7.36, 17.03], [6.37, 5.9, 17.0], [4.79, 4.4, 17.04], [6.21, 2.93, 17.02], [4.61, 1.5, 17.06], [6.03, 0.06, 17.07], [2.13, 10.32, 17.05], [3.56, 8.82, 17.01], [1.96, 7.35, 17.02], [9.86, 9.74, 11.21]]}, "run_times": ["search for forms and paths on the learned potential PET-MAD (205 atoms): 3,592 s on 16 vCPUs (Intel Xeon).", "r²SCAN relaxations of forms, paths and saddles in the DFT code, 20 runs (205 atoms): 24 to 306 s each on one H100.", "force constants on the learned potential PET-MAD, from which DFT's optimiser starts, 16 runs (205 atoms): 64 to 443 s each on 8 vCPUs (AMD EPYC, Intel Xeon).", "search for forms and paths on the learned potential PET-MAD, 29 runs (82 to 205 atoms): 20 to 5,978 s each on 8 vCPUs (AMD EPYC, Intel Xeon).", "r²SCAN single point, with a search for lower electronic states, in the DFT code, 21 runs (205 to 433 atoms): 52 to 118 s each on one H100.", "PBEsol stresses of the perfect crystal, for its lattice, in the DFT code (3 atoms): 20 s on 16 vCPUs (AMD EPYC).", "PBEsol single point, with a search for lower electronic states, in the DFT code, 7 runs (204 to 433 atoms): 28 to 41 s each on one H100.", "RPBE stresses of the perfect crystal, for its lattice, in the DFT code (3 atoms): 19 s on 16 vCPUs (AMD EPYC).", "RPBE single point, with a search for lower electronic states, in the DFT code, 6 runs (205 to 433 atoms): 28 to 40 s each on one H100.", "r²SCAN single point, with a search for lower electronic states, in the DFT code (204 atoms): 56 s on one H200.", "RPBE single point, with a search for lower electronic states, in the DFT code (204 atoms): 26 s on one H200.", "r²SCAN relaxations of forms, paths and saddles in the DFT code, 17 runs (82 atoms): 27 to 2,295 s each on 8 vCPUs (AMD EPYC, Intel Xeon).", "r²SCAN single point, with a search for lower electronic states, in the DFT code, 6 runs (81 to 82 atoms): 309 to 821 s each on 8 vCPUs (AMD EPYC, Intel Xeon).", "PBEsol single point, with a search for lower electronic states, in the DFT code, 4 runs (81 to 82 atoms): 153 to 336 s each on 8 vCPUs (AMD EPYC, Intel Xeon).", "RPBE single point, with a search for lower electronic states, in the DFT code, 4 runs (81 to 82 atoms): 123 to 181 s each on 8 vCPUs (AMD EPYC).", "r²SCAN relaxation (82 atoms): 100 s on 8 vCPUs (AMD EPYC).", "rev-vdW-DF2 stresses of the perfect crystal, for its lattice, in the DFT code (3 atoms): 36 s on 16 vCPUs (Intel Xeon).", "rev-vdW-DF2 single point, with a search for lower electronic states, in the DFT code, 2 runs (81 to 82 atoms): 142 to 218 s each on 8 vCPUs (AMD EPYC, Intel Xeon).", "r²SCAN relaxation (433 atoms): 20 s on one H100.", "rev-vdW-DF2 single point, with a search for lower electronic states, in the DFT code, 2 runs (432 to 433 atoms): 28 to 55 s each on one H100."]}